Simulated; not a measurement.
{"formula": "KTaO3", "space_group": "Pm-3m", "property": "the band gap in the modified Becke–Johnson potential, a semilocal stand-in for a hybrid", "method": {"name": "the mBJ potential, starting from the crystal as relaxed in r²SCAN", "program": "VASP 6.6.1", "run_in": "mBJ", "in_general": "Tran and Blaha's potential (2009) is made for gaps. It is self-consistent on the ground state's structure and magnetic order, without spin–orbit coupling. In our tests against measured gaps, it erred by 0.2 eV without bias for 29 common s–p semiconductors, where r²SCAN was 0.55 too low. mBJ averaged 0.7 too low for wide-gap insulators, 0.4 for empty d shells and 1.3 for copper(I). Open d shells can be far off. VASP gives the potential and its levels, and our own scripts find the band edges.", "caveats": ["The authors of mBJ fitted its two parameters to the measured band gaps of 23 solids, and this crystal may have been among them."]}, "structure": {"cell": {"a": 3.99}, "sites": [["K", "1a", 0, 0, 0], ["Ta", "1b", 0.5, 0.5, 0.5], ["O", "3c", 0, 0.5, 0.5]], "relaxed_in": "r²SCAN", "starting_structure": "a measured one from the Crystallography Open Database"}, "values": {"band_gap_in_mBJ_in_eV": 3.53, "excess_of_the_least_direct_gap_over_the_band_gap_in_mBJ_in_eV": 0.75}, "notes_on_the_results": {"notes": ["Band gap in mBJ, by VASP, on the structure that r²SCAN gave: 3.53 eV, indirect, from R to Γ. The least direct gap is 4.28 eV, at Γ.", "The potential's strength c, which follows from the cell's mean of |∇ρ|/ρ, is 1.44. Becke and Johnson's own potential has c = 1.", "Band gap in r²SCAN itself, by our DFT code in the ground state: 2.62 eV, indirect, from R to Γ."]}, "run_times": {"this_calculation": ["VASP, mBJ ground state and band-edge search (5 atoms, 128 k-points): 22 s on 16 vCPUs (AMD EPYC)."]}}